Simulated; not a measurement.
{"formula": "RbYSnTe3", "space_group": "P2_1/m", "property": "Bader charges", "method": {"name": "r²SCAN+rVV10, with Bader's analysis of the density", "program": "our DFT code", "known_error": "In our tests on over 100 crystals, our DFT code's and VASP's mean charges of an element differed by 0.01 e in the median, and by about 0.3 e at most, in perchlorates, where our DFT code's match a calculation with all the electrons."}, "notes": ["Sites are numbered by element in the order of the structure's list, and are given only where an element's atoms differ by 0.05 e or more.", "A Bader charge is not an oxidation state: in a salt it's usually smaller, and in an alloy it also counts how the atoms share the space.", "Our own script averages the atoms' charges, and gives any maximum of the density on a bond between two like atoms of a non-metal or metalloid to those atoms.", "The values leave out spin–orbit coupling.", "The remaining notes are on the crystal's structure and ground state.", "Without spin–orbit coupling, a narrow gap in r²SCAN+rVV10 of a compound of Sb, Te, Hg or Tl can be too wide as well as too narrow."], "structure": {"cell": {"a": 9.386, "b": 4.402, "c": 11.721, "beta": 109.17}, "sites": [["Rb", "2e", 0.2222, 0.25, 0.2708], ["Y", "2e", 0.6325, 0.25, 0.1568], ["Sn", "2e", 0.1287, 0.25, 0.5531], ["Te", "2e", 0.1188, 0.25, 0.7925], ["Te", "2e", 0.6065, 0.25, 0.8911], ["Te", "2e", 0.6519, 0.25, 0.4289]], "relaxed_in": "r²SCAN+rVV10", "starting_structure": "a calculated one from the Alexandria database"}, "values": {"mean_charges_e": {"Rb": 0.8, "Y": 1.87, "Sn": 0.49, "Te": -1.05}, "charges_of_unlike_sites_e": {"Te1": -1.02, "Te2": -1.29, "Te3": -0.85}, "mean_basin_volumes_Å3": {"Rb": 29.8, "Y": 16.4, "Sn": 27.4, "Te": 49.3}}, "ground_state": {"method": "r²SCAN+rVV10", "program": "our DFT code", "energy_above_hull_meV_per_atom": 24, "magnetic_order": "none"}, "notes_on_the_results": {"notes": ["The basins leave out 3% of the cell, where the density is under 0.001 electrons per bohr³."]}, "run_times": {"this_property": ["Our DFT code, r²SCAN+rVV10 single point with Bader charges (12 atoms, 84 k-points): 7 s on 16 vCPUs (AMD EPYC)."]}}